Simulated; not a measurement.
{"formula": "Cu4PtO5", "space_group": "P2/m", "property": "relaxed structure and formation energy", "method": {"name": "r²SCAN+U (U = 3 eV on Cu)", "program": "dft", "known_error": "On oxides, oxysalts and halides of mono- and divalent Cu in our tests, each left out of the fit of its elements' energies, it missed measured formation enthalpies by 0.02 eV per atom on average. Its competing phases and elements may have used one too. Put on one zero, their energies agreed within 0.13 meV per atom in nine of ten, but about one magnetic run in fifty ended in another state."}, "notes": ["A learned potential took the relaxation's first steps, and DFT finished it. No distortion of lower symmetry was looked for, except any that an order of spins or orbitals brings, so the crystal may be unstable against one.", "The values with spin–orbit coupling rest on a further run, with no atom moved and the spins started along c. All the others leave it out.", "The hull is built from a list of measured and predicted phases of these elements, in the same method. Most of those were relaxed by a learned potential and then loosely by DFT, which in a few left the potential's cell as it was.", "The energies of the metals with a U, and of O₂, F₂ and Cl₂, each have a shift that is fitted to measured formation enthalpies.", "A label such as Cu1 counts that element's sites, in the structure's order.", "The formation energy is relative to Cu's fitted energy, fcc Pt and O₂'s fitted energy.", "The relaxed crystal is itself among the listed phases, one from the Materials Project.", "In our tests on ten oxides and oxychlorides of divalent Cu, the gap in r²SCAN with a U missed measured ones by 0.4 eV on average, and was from 1.0 too narrow to 0.4 too wide.", "r²SCAN+U can choose the wrong magnetic order, or give one to a crystal that really has none.", "Where Cu is beyond divalent, the gap and the moments can be false: r²SCAN with a U gave both to LaCuO₃, whose films are paramagnetic metals (Wang et al., arXiv:2504.07369, 2025)."], "caution": "Some of these results are doubtful; see the notes after them.", "values": {"formation_energy_eV_per_atom": -0.768, "energy_above_hull_meV_per_atom": 15, "band_gap_eV": 0.63, "gap_is_direct": false, "least_direct_gap_eV": 0.73, "density_g_per_cm3": 7.81, "volume_Å3_per_atom": 11.25, "magnetic_order": "ferrimagnetic", "kind_of_order_is_decided_in_this_method": true, "net_moment_μB_per_formula_unit": 0.0, "formation_energy_with_spin_orbit_eV_per_atom": -0.767, "band_gap_with_spin_orbit_eV": 0.6, "dimensions_of_bonding": 3, "is_polar": false, "nearest_neighbours_Å": {"Cu–O": 1.93, "Pt–O": 2.01}, "neighbours": {"Cu1 and Cu4": "4 O at 1.93 to 1.95 Å and 4 Cu at 2.88 to 3.01 Å [CuO₄ square, angles 82 to 97°]", "Cu2 and Cu3": "4 O at 1.94 to 1.96 Å [CuO₄ square, angles 81 to 99°]", "Cu5": "4 O (2 at 1.94 and 2 at 1.98 Å) and 1 Pt at 2.81 Å [CuO₄ square, angles 83 to 96°]", "Pt": "4 O (2 at 2.01 and 2 at 2.04 Å), 1 Cu at 2.81 Å and 1 Pt at 2.98 Å [PtO₄ square, angles 81 to 99°]", "O1": "2 Cu at 1.96 Å and 2 Pt at 2.04 Å", "O2": "4 Cu (1 at 1.93 and 3 at 1.94 Å)", "O3": "3 Cu (2 at 1.95 and 1 at 1.98 Å) and 1 Pt at 2.01 Å"}, "shortest_distances_of_other_pairs_Å": {"Cu–Cu": 2.87}, "lowest_mixture_of_other_formulas": [{"formula": "CuO", "space_group": "C2/c", "share_of_atoms": 0.6, "formation_energy_eV_per_atom": -0.813, "structure_is_from": "the Materials Project"}, {"formula": "CuPtO2", "space_group": "Pmna", "share_of_atoms": 0.4, "formation_energy_eV_per_atom": -0.738, "structure_is_from": "the Materials Project"}], "energy_above_that_mixture_meV_per_atom": 15}, "structure": {"cell": {"a": 4.232, "b": 5.186, "c": 10.436, "beta": 100.76}, "sites": [["Cu", "1a", 0, 0, 0], ["Cu", "1e", 0.5, 0.5, 0], ["Cu", "2m", 0.1968, 0, 0.3949], ["Cu", "2m", 0.4098, 0, 0.8089], ["Cu", "2n", 0.0696, 0.5, 0.1993], ["Pt", "2n", 0.3091, 0.5, 0.6064], ["O", "2k", 0, 0.245, 0.5], ["O", "4o", 0.2068, 0.2492, 0.9047], ["O", "4o", 0.385, 0.2476, 0.2898]], "relaxed_in": "r²SCAN+U (U = 3 eV on Cu)", "before_relaxation": {"source": "a calculated one from the Materials Project", "space_group": "P2/m", "cell": {"a": 4.238, "b": 5.189, "c": 10.772, "beta": 100.21}, "sites": [["Cu", "1a", 0, 0, 0], ["Cu", "1e", 0.5, 0.5, 0], ["Cu", "2m", 0.2048, 0, 0.3976], ["Cu", "2m", 0.3965, 0, 0.8043], ["Cu", "2n", 0.0829, 0.5, 0.199], ["Pt", "2n", 0.3059, 0.5, 0.6045], ["O", "2k", 0, 0.2434, 0.5], ["O", "4o", 0.203, 0.2488, 0.9033], ["O", "4o", 0.3924, 0.2454, 0.2925]]}}, "notes_on_the_results": {"notes": ["Another structure of this formula, one from the Materials Project in space group P2/m too but with its atoms arranged differently, lies 6 meV per atom above the crystal.", "Its opposed Cu moments are equal, as in an antiferromagnet, and it counts as ferrimagnetic only because no symmetry relates their sites.", "In its magnetic order, a distortion shifts atoms by up to 0.01 Å, which is averaged out in the structure that is given.", "Occupations of the d shells' natural orbitals, out of 1 for each spin, with U = 3 eV on Cu: Cu1, majority 1.00 × 2, 0.99 × 2, 0.98 and minority 1.00 × 3, 0.97, 0.41; Cu2, majority 1.00 × 2, 0.99 × 2, 0.98 and minority 1.00 × 3, 0.97, 0.39; Cu3, majority 1.00 × 3, 0.99, 0.98 and minority 1.00 × 3, 0.97, 0.48; Cu4, majority 1.00 × 2, 0.99, 0.98 × 2 and minority 1.00 × 3, 0.97, 0.43. Other sites are left out.", "The electrons with a U may settle in several states, and this is the lowest that a search found in this cell.", "The band gap is indirect, from the zone-boundary point k = (0.5, 0.5, −0.5) to a point near k = (0.27, 0.5, −0.5). Both edges of the gap belong to the spin of the positive moments. The least direct gap within one spin lies at a point near k = (0.45, 0.5, −0.62). Here k is in the reciprocal axes of the conventional cell."]}, "run_times": {"relaxation_and_ground_state": ["r²SCAN+U single point, 4 runs (20 atoms, spin-polarised): from 24 s (24 k-points, light settings) to 51 s (48 k-points) on 4 vCPUs (AMD EPYC), summing to 2.5 min.", "r²SCAN+U single point, 24 runs: from 10 s (20 atoms, 140 k-points, light settings) to 2.0 min (40 atoms, 96 k-points, spin-polarised) on 16 vCPUs (AMD EPYC), summing to 13 min.", "r²SCAN+U search for the lowest filling of the orbitals, 2 runs (20 atoms, 18 k-points, spin-polarised, light settings): 31 to 64 s each on 4 vCPUs (AMD EPYC).", "r²SCAN+U relaxation, 4 runs (spin-polarised): from 41 s (20 atoms, 84 k-points, 6 steps) to 65 s (40 atoms, 40 k-points, 6 steps) on 16 vCPUs (AMD EPYC), summing to 3.3 min.", "r²SCAN+U single point with band energies, 4 runs (20 atoms, spin-polarised): from 23 s (60 k-points, bands at 21 k-points) to 74 s (192 k-points, bands at 149 k-points) on 16 vCPUs (AMD EPYC), summing to 3.2 min.", "r²SCAN+U+SOC single point with band energies (20 atoms, 60 k-points, bands at 21 k-points): 6.3 min on 16 vCPUs (AMD EPYC).", "Together these used 7.1 vCPU-hours."]}}